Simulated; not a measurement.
{"material": "amorphous HfSiO₄ on monolayer MoS₂", "family": "amorphous insulators on monolayer channels", "design": {"channel": "MoS2", "host": "Hf", "guest": "Si", "share": 0.5, "nitrogen": 0}, "what": "one cell of amorphous HfSiO₄", "formula": "Hf18O72Si18", "method": "Quenched from the melt with the learned potential PET-MAD, which also gave the vibrations, and relaxed with its cell in r²SCAN (our DFT code). The gap with vibrations is from one snapshot, so its difference from the gap at rest is noisy. A gap is at Γ. It passes over one filled level for every 20 anions, and up to as many empty ones that are spread over fewer than ten atoms. The optical permittivity is from r²SCAN in VASP.", "check_against_measurements": {"summary": "This method failed its check, against 20 barriers for holes by photoemission on MoS₂ and WS₂ of one or more layers. A change of insulator was 1.31 eV off (root mean square), where 0.5 was allowed and predicting no change gives 1.28. The values were 1.0 eV off, and the worst, one each of TiO₂ and ZnO, 2.5 eV. Three changes of channel on silica were 0.95 eV off, against 0.57. Six conduction edges by internal photoemission were from 0.4 eV too low to 1.4 eV too high. These figures are from before hydrogen was tethered to the anions in the melt. The channel's gap, which the barrier for electrons subtracts, is unchecked, as are the density, the permittivity and the bonds.", "properties": {}}, "caveats": ["By our own rule, a cell is partly crystallised if its cations' strongest Bragg peak is over half a perfect crystal's. Glassy ones have 0.15 to 0.4 of it, and some lie between.", "The hybrid's gaps of these glasses can miss those of real films by about 2 eV either way. Silica's is 9.9 eV against a measured 8.9 (Afanas'ev and Stesmans, 2000)."], "quench_ps": 14.1, "partly_crystallised": false, "density_g_cm3": 5.177, "optical_permittivity_zz": 2.987, "gap_ev": {"r2scan": 5.038, "hse06": 6.16, "dielectric_dependent_pbe0": 7.761, "dielectric_dependent_pbe0_with_vibrations": 7.641}, "cations": {"Hf": {"anions_around": 6.056, "median_bond_angstrom": 2.114}, "Si": {"anions_around": 4.0, "median_bond_angstrom": 1.624}}, "largest_force_left_ev_angstrom": 0.033, "structure_from_learned_potential": {"lattice_angstrom": [[11.693, 0.0, 0.0], [0.0, 11.693, 0.0], [0.0, 0.0, 11.693]], "sites_fractional": [["O", 0.7951, 0.3524, 0.755], ["O", 0.5184, 0.7242, 0.3055], ["O", 0.8848, 0.1276, 0.3825], ["O", 0.1241, 0.1324, 0.7132], ["O", 0.6901, 0.8258, 0.3744], ["O", 0.3147, 0.9494, 0.1977], ["Si", 0.8296, 0.8026, 0.3982], ["Si", 0.8041, 0.3204, 0.8917], ["Si", 0.0889, 0.6654, 0.5972], ["O", 0.5718, 0.3908, 0.3082], ["Si", 0.733, 0.1048, 0.0223], ["O", 0.8361, 0.6991, 0.4895], ["O", 0.2704, 0.2861, 0.4183], ["Si", 0.4927, 0.4615, 0.8767], ["Si", 0.2769, 0.159, 0.9623], ["O", 0.5217, 0.9982, 0.5781], ["Hf", 0.4671, 0.0659, 0.1462], ["O", 0.7674, 0.4384, 0.9574], ["O", 0.7633, 0.594, 0.7863], ["O", 0.6222, 0.5859, 0.1286], ["Hf", 0.0764, 0.7055, 0.3012], ["Hf", 0.3772, 0.9218, 0.5616], ["Hf", 0.2816, 0.8434, 0.0611], ["O", 0.0704, 0.2939, 0.3152], ["O", 0.1254, 0.3999, 0.8155], ["O", 0.5411, 0.9539, 0.2572], ["Hf", 0.8067, 0.7204, 0.6662], ["O", 0.2815, 0.9777, 0.689], ["O", 0.1401, 0.1585, 0.9756], ["O", 0.1598, 0.7356, 0.1135], ["Hf", 0.8295, 0.5018, 0.4279], ["O", 0.6726, 0.0045, 0.7482], ["O", 0.3989, 0.457, 0.1611], ["O", 0.8893, 0.9134, 0.4497], ["Si", 0.1616, 0.2101, 0.3784], ["O", 0.9837, 0.3118, 0.118], ["Hf", 0.5843, 0.7159, 0.0015], ["O", 0.777, 0.662, 0.9984], ["O", 0.9372, 0.0709, 0.6005], ["Hf", 0.5174, 0.5407, 0.2497], ["O", 0.7851, 0.9996, 0.947], ["O", 0.4689, 0.3257, 0.5091], ["O", 0.2968, 0.2895, 0.0204], ["Si", 0.8604, 0.0441, 0.488], ["Si", 0.6513, 0.9716, 0.6155], ["Hf", 0.9702, 0.4174, 0.7238], ["Hf", 0.0444, 0.4539, 0.2277], ["O", 0.6774, 0.8333, 0.5972], ["O", 0.6024, 0.0718, 0.0526], ["O", 0.4319, 0.7717, 0.0545], ["Si", 0.2618, 0.1137, 0.7117], ["O", 0.3618, 0.4787, 0.8406], ["Hf", 0.0672, 0.6284, 0.0075], ["Si", 0.3351, 0.3059, 0.5414], ["O", 0.677, 0.7958, 0.1529], ["O", 0.1321, 0.8717, 0.3015], ["O", 0.9507, 0.5411, 0.8866], ["O", 0.2875, 0.4117, 0.6138], ["O", 0.1875, 0.1037, 0.2916], ["O", 0.8042, 0.1391, 0.1359], ["O", 0.6559, 0.6204, 0.6061], ["O", 0.6284, 0.8404, 0.8991], ["Si", 0.2277, 0.9693, 0.3065], ["Hf", 0.0865, 0.3211, 0.9775], ["O", 0.7212, 0.5875, 0.3257], ["O", 0.3036, 0.964, 0.4215], ["O", 0.8908, 0.7626, 0.2793], ["O", 0.9422, 0.3025, 0.884], ["O", 0.2073, 0.6943, 0.6692], ["O", 0.4506, 0.2313, 0.1649], ["O", 0.1242, 0.4677, 0.0629], ["Hf", 0.2334, 0.5127, 0.7428], ["Si", 0.7275, 0.9214, 0.8473], ["O", 0.1109, 0.1489, 0.4907], ["O", 0.5428, 0.5873, 0.9058], ["O", 0.732, 0.2159, 0.9373], ["O", 0.6776, 0.4057, 0.5083], ["O", 0.3141, 0.1618, 0.8293], ["O", 0.4386, 0.7668, 0.5494], ["O", 0.2285, 0.8759, 0.9069], ["Si", 0.4133, 0.3408, 0.0867], ["O", 0.8498, 0.3739, 0.3101], ["O", 0.994, 0.2906, 0.6212], ["Hf", 0.6898, 0.4648, 0.6733], ["O", 0.729, 0.0476, 0.5297], ["Si", 0.8159, 0.5621, 0.9121], ["O", 0.325, 0.1842, 0.6097], ["O", 0.5019, 0.3711, 0.9832], ["O", 0.0998, 0.7055, 0.4681], ["O", 0.563, 0.4136, 0.7673], ["O", 0.8594, 0.5009, 0.6033], ["Si", 0.5994, 0.8321, 0.2625], ["Hf", 0.7864, 0.651, 0.1767], ["Si", 0.5542, 0.4097, 0.4427], ["Hf", 0.8983, 0.2281, 0.2467], ["O", 0.1806, 0.6339, 0.8744], ["Hf", 0.1266, 0.7849, 0.8112], ["O", 0.1634, 0.566, 0.2673], ["O", 0.9913, 0.7358, 0.6717], ["O", 0.0778, 0.5301, 0.6352], ["O", 0.508, 0.5452, 0.4387], ["O", 0.8189, 0.8416, 0.7806], ["O", 0.9479, 0.5886, 0.1398], ["Hf", 0.5763, 0.7078, 0.4847], ["O", 0.3506, 0.0576, 0.02], ["Si", 0.04, 0.1625, 0.6079], ["O", 0.0106, 0.767, 0.9247], ["O", 0.9703, 0.5547, 0.3556]]}, "structure_after_r2scan": {"lattice_angstrom": [[11.663, -0.249, 0.117], [-0.249, 11.345, 0.02], [0.117, 0.02, 11.812]], "sites_fractional": [["O", 0.799, 0.3529, 0.7561], ["O", 0.5225, 0.7187, 0.3062], ["O", 0.8589, 0.1382, 0.3891], ["O", 0.1066, 0.1321, 0.7146], ["O", 0.6935, 0.8274, 0.3752], ["O", 0.3283, 0.945, 0.2159], ["Si", 0.8327, 0.8106, 0.3951], ["Si", 0.8037, 0.3228, 0.8924], ["Si", 0.099, 0.683, 0.5901], ["O", 0.579, 0.3751, 0.3072], ["Si", 0.729, 0.0995, 0.0205], ["O", 0.8403, 0.7008, 0.4815], ["O", 0.2598, 0.2966, 0.4318], ["Si", 0.4946, 0.459, 0.8788], ["Si", 0.2711, 0.1481, 0.9685], ["O", 0.4924, 0.9671, 0.6076], ["Hf", 0.4708, 0.0607, 0.1531], ["O", 0.7688, 0.4442, 0.9553], ["O", 0.7612, 0.5968, 0.7815], ["O", 0.6316, 0.5825, 0.1271], ["Hf", 0.0788, 0.7068, 0.2913], ["Hf", 0.3455, 0.8795, 0.578], ["Hf", 0.2929, 0.8525, 0.0657], ["O", 0.0675, 0.288, 0.3128], ["O", 0.1281, 0.3972, 0.8134], ["O", 0.5524, 0.9596, 0.2649], ["Hf", 0.813, 0.7225, 0.6585], ["O", 0.2455, 0.965, 0.6981], ["O", 0.1338, 0.1458, 0.9814], ["O", 0.163, 0.7406, 0.1098], ["Hf", 0.8299, 0.5074, 0.4255], ["O", 0.6687, 0.0055, 0.7477], ["O", 0.4059, 0.4546, 0.1622], ["O", 0.8817, 0.9247, 0.4592], ["Si", 0.1567, 0.2119, 0.3843], ["O", 0.9869, 0.3015, 0.1166], ["Hf", 0.5891, 0.719, 0.007], ["O", 0.7847, 0.6733, 0.9949], ["O", 0.9077, 0.0907, 0.6072], ["Hf", 0.5298, 0.5323, 0.2527], ["O", 0.7893, 0.0024, 0.9405], ["O", 0.4699, 0.3058, 0.5078], ["O", 0.2968, 0.2824, 0.0247], ["Si", 0.8351, 0.0535, 0.4958], ["Si", 0.629, 0.9627, 0.6232], ["Hf", 0.9745, 0.4299, 0.7227], ["Hf", 0.0419, 0.4537, 0.2179], ["O", 0.6693, 0.8262, 0.5996], ["O", 0.5975, 0.056, 0.0462], ["O", 0.4414, 0.7817, 0.0644], ["Si", 0.2434, 0.1077, 0.7169], ["O", 0.3619, 0.4756, 0.8527], ["Hf", 0.0732, 0.6406, 0.9924], ["Si", 0.335, 0.3026, 0.5469], ["O", 0.6833, 0.8016, 0.1547], ["O", 0.1274, 0.8803, 0.2967], ["O", 0.9513, 0.5544, 0.8753], ["O", 0.3063, 0.4158, 0.6207], ["O", 0.2065, 0.1074, 0.3059], ["O", 0.7955, 0.1332, 0.1357], ["O", 0.6654, 0.6091, 0.5951], ["O", 0.6324, 0.8361, 0.8941], ["Si", 0.2346, 0.968, 0.3184], ["Hf", 0.0857, 0.3145, 0.9761], ["O", 0.723, 0.5872, 0.3208], ["O", 0.2948, 0.9432, 0.4379], ["O", 0.8942, 0.7754, 0.2761], ["O", 0.9412, 0.3061, 0.8868], ["O", 0.2181, 0.7437, 0.6459], ["O", 0.4546, 0.2283, 0.1654], ["O", 0.1198, 0.4721, 0.0501], ["Hf", 0.2427, 0.509, 0.7484], ["Si", 0.7313, 0.9235, 0.8402], ["O", 0.0941, 0.1423, 0.4903], ["O", 0.5467, 0.5882, 0.9101], ["O", 0.7256, 0.2173, 0.941], ["O", 0.6833, 0.3912, 0.506], ["O", 0.3023, 0.1483, 0.834], ["O", 0.4341, 0.7386, 0.5473], ["O", 0.2567, 0.8758, 0.9084], ["Si", 0.4157, 0.3366, 0.0869], ["O", 0.8525, 0.3793, 0.2984], ["O", 0.0032, 0.3043, 0.6183], ["Hf", 0.6923, 0.4559, 0.6699], ["O", 0.7001, 0.0453, 0.5299], ["Si", 0.816, 0.5725, 0.9054], ["O", 0.3111, 0.179, 0.6159], ["O", 0.5048, 0.3644, 0.9818], ["O", 0.1067, 0.7066, 0.4579], ["O", 0.5611, 0.4129, 0.7666], ["O", 0.8672, 0.5073, 0.601], ["Si", 0.6052, 0.8338, 0.2653], ["Hf", 0.7933, 0.6565, 0.1724], ["Si", 0.5603, 0.3919, 0.4408], ["Hf", 0.8905, 0.2241, 0.2467], ["O", 0.1854, 0.6473, 0.8526], ["Hf", 0.146, 0.8147, 0.8027], ["O", 0.1654, 0.564, 0.2599], ["O", 0.9956, 0.7449, 0.661], ["O", 0.0972, 0.5469, 0.6412], ["O", 0.5156, 0.5294, 0.4381], ["O", 0.8234, 0.848, 0.7709], ["O", 0.9553, 0.599, 0.1332], ["Hf", 0.5777, 0.7003, 0.4847], ["O", 0.3426, 0.0492, 0.0329], ["Si", 0.0277, 0.1671, 0.6087], ["O", 0.0275, 0.7878, 0.9167], ["O", 0.9694, 0.5599, 0.346]]}, "run_times": ["r²SCAN and HSE06 on the channel in our DFT code, 2 runs (3 to 12 atoms): 8 to 30 s each on 16 vCPUs (AMD EPYC, Intel Xeon).", "melt, quench and vibrations of the glass with PET-MAD, 6 runs (108 atoms): 848 to 2,033 s each on 4 vCPUs (AMD EPYC, Intel Xeon).", "r²SCAN relaxation of the glass in our DFT code, 6 runs (108 atoms): 125 to 521 s each on 16 vCPUs (AMD EPYC, Intel Xeon).", "levels of the glass in our DFT code, once with HSE06 and twice with dielectric-dependent PBE0, 6 runs (108 atoms): 339 to 556 s each on 16 vCPUs (AMD EPYC).", "melt and quench of the film with PET-MAD, 16 runs (132 atoms): 2,265 to 6,632 s each on 4 vCPUs (AMD EPYC).", "relaxation of the sheet on the film with PET-MAD and D3, 16 runs (168 atoms): 445 to 713 s each on 4 vCPUs (AMD EPYC).", "r²SCAN+rVV10 relaxation of the stack in our DFT code, 16 runs (168 atoms): 83 to 135 s each on 16 vCPUs (AMD EPYC, Intel Xeon)."]}